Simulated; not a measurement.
{"material": "amorphous Si₅₂N₂₈C₂₀ at 2.580 g/cm³", "family": "covalent amorphous films", "design": {"base": "Si", "second": "N", "second_percent": 28, "third": "C", "third_percent": 20, "fourth": null, "fourth_percent": 0, "packing": 94}, "nominal_atomic_percent": {"C": 20.0, "N": 28.0, "Si": 52.0}, "method": "One cell of this glass, which learned potentials quenched from the melt and DFT then relaxed. One cell's values scatter about the glass's. Springs hindered gas molecules from forming while it was hot, and where there is Si they also hinder any O from bonding to C or H. The density is an input. So fast a quench leaves far more dangling bonds than a real film has, and the composition may really crystallise or unmix. VASP then calculated the cells in r²SCAN+rVV10 at one k-point, without spin. A cell counts as relaxed if no force is over 0.15 eV/Å. A learned potential proposes how the ions follow a strain or a field, and directions in which it slides are pinned. That can leave one cell's modulus a fifth too high. The moduli are Voigt's averages, an upper bound. Neighbours are counted within 0.4 Å of the sum of their covalent radii but not across four-membered rings, and their means are over the atoms other than hydrogen. The mean bond length averages each kind of bond's median, and leaves out bonds to hydrogen. The formation energy is from the elements' crystals and molecules, whose runs had their own cutoff and k-meshes, with no correction. The electrons' responses are plain r²SCAN's. The spectrum is of independent electrons on a finer mesh, with the empty bands raised by HSE06's shift. The index is at 633 nm, from ε∞ in a finite field, with that spectrum's dispersion. A defect's absorption can pull a cell's index below √ε∞.", "check_against_measurements": {"summary": "Against measurements on deposited films, at their measured densities, this method's mean error, and its root-mean-square error in a change, were: Young's modulus 15% high and 31% (9 cases, and 4 with no value); index 31% high and 76% (10 cases, and 7 with no value); dielectric constant κ 4% low and 23% (13 cases, and 1 with no value). Over amorphous materials of all sorts, they were 1% high and 2% for 50 bond lengths, and 1% high and 13% for 53 coordination numbers. The index did no better than predicting no change. No formation energy or thermal conductivity was compared.", "properties": {"Young's modulus": {"bar": "missed, with an error in a change of 31%, against a bar of 22% and 143% for predicting no change", "least_change_taken_as_resolved": "37%"}, "dielectric constant κ": {"bar": "missed, with an error in a change of 23%, against a bar of 15% and 40% for predicting no change", "least_change_taken_as_resolved": "27%"}, "mean bond length": {"bar": "missed, with an error in a change of 2.7% among films, against a bar of 2% and 22% for predicting no change", "least_change_taken_as_resolved": "4%"}, "mean coordination number": {"bar": "missed, with an error in a change of 13% (15% among films), against a bar of 10% and 69% for predicting no change", "least_change_taken_as_resolved": "17%"}}, "failed": {"refractive index": "an error in a change of 76%, against a bar of 3.5% and 18% for predicting no change"}}, "atoms_in_the_cell": {"C": 20, "N": 28, "Si": 52}, "density_g_per_cm3": 2.58, "youngs_modulus_gpa": 209.725, "mean_coordination": 3.68, "mean_bond_length_angstrom": 1.913, "formation_energy_ev_per_atom": -0.355, "pressure_gpa": -11.006, "bulk_modulus_gpa": 105.815, "shear_modulus_gpa": 89.652, "failures": [], "structure_from_the_learned_potential": {"cubic_cell_side_angstrom": 11.044, "positions_angstrom": {"C": [[3.819, 0.189, 5.604], [6.037, 5.827, 0.438], [3.332, 1.539, 8.553], [3.492, 4.474, 7.105], [1.363, 3.932, 8.764], [8.005, 7.485, 4.561], [5.2, 7.551, 8.951], [0.802, 0.312, 4.243], [1.135, 5.176, 0.407], [4.089, 11.039, 0.423], [7.113, 0.476, 1.364], [8.567, 0.582, 9.617], [8.194, 7.189, 1.634], [0.178, 8.903, 9.493], [7.578, 3.403, 4.457], [1.635, 3.843, 3.384], [0.079, 8.23, 4.923], [10.238, 1.094, 1.286], [4.255, 4.456, 9.779], [6.85, 0.44, 6.931]], "N": [[0.921, 0.731, 9.688], [5.743, 10.809, 9.602], [5.576, 8.725, 5.891], [3.12, 0.796, 2.639], [10.391, 5.933, 3.473], [5.412, 7.757, 3.007], [7.859, 9.151, 8.91], [2.965, 9.712, 9.076], [1.227, 10.72, 7.07], [2.556, 7.854, 0.155], [6.169, 8.773, 0.365], [0.634, 5.16, 5.925], [9.2, 9.665, 0.296], [10.503, 3.019, 4.566], [1.725, 2.358, 6.129], [3.625, 5.285, 1.666], [2.355, 6.84, 8.684], [3.138, 9.358, 3.229], [2.007, 2.208, 0.475], [6.532, 10.228, 4.178], [8.86, 0.966, 3.748], [9.535, 10.114, 5.898], [11.03, 8.07, 1.657], [3.725, 6.15, 4.528], [9.195, 9.719, 3.017], [1.411, 10.288, 0.962], [4.938, 2.802, 1.117], [2.116, 6.815, 2.769]], "Si": [[2.906, 5.212, 3.282], [3.677, 7.661, 3.465], [7.175, 10.781, 8.671], [0.446, 7.331, 3.21], [1.051, 3.718, 1.478], [3.353, 8.034, 9.483], [0.811, 0.757, 0.38], [6.271, 7.424, 1.496], [5.546, 10.545, 5.735], [8.02, 6.498, 6.276], [2.632, 0.928, 6.786], [6.693, 2.39, 1.018], [10.297, 0.257, 3.024], [8.753, 0.303, 0.402], [0.988, 8.729, 0.322], [9.336, 8.807, 4.683], [7.901, 3.835, 2.707], [9.184, 4.183, 10.464], [7.847, 6.135, 10.996], [2.879, 5.149, 8.751], [2.864, 10.935, 4.092], [2.98, 10.317, 1.721], [4.715, 4.491, 0.589], [0.564, 7.115, 8.64], [5.679, 5.74, 9.551], [8.941, 2.339, 4.808], [8.617, 6.178, 3.129], [0.121, 4.61, 4.323], [9.373, 9.688, 9.631], [1.873, 2.233, 9.531], [9.875, 3.046, 1.428], [0.225, 5.047, 9.857], [4.42, 3.147, 8.275], [5.851, 10.475, 0.317], [3.656, 1.633, 1.233], [1.68, 3.972, 6.848], [4.017, 11.04, 9.565], [10.806, 6.718, 6.369], [9.367, 8.594, 1.594], [2.341, 6.309, 1.0], [6.38, 8.453, 4.347], [7.648, 10.944, 3.103], [8.612, 0.523, 6.263], [6.797, 8.115, 9.852], [5.694, 7.376, 7.048], [0.291, 10.17, 5.692], [7.852, 2.412, 9.647], [6.863, 4.302, 5.849], [1.292, 10.277, 8.758], [1.004, 2.22, 4.57], [4.633, 5.493, 5.97], [6.61, 2.517, 7.551]]}}, "structure_relaxed_by_dft": {"cubic_cell_side_angstrom": 11.044, "positions_angstrom": {"C": [[3.803, 0.19, 5.61], [6.023, 5.827, 0.451], [3.329, 1.531, 8.559], [3.499, 4.472, 7.105], [1.363, 3.929, 8.764], [8.001, 7.465, 4.566], [5.211, 7.54, 8.949], [0.8, 0.306, 4.239], [1.116, 5.188, 0.408], [4.088, 0.005, 0.416], [7.116, 0.485, 1.364], [8.566, 0.592, 9.621], [8.196, 7.183, 1.627], [0.178, 8.886, 9.509], [7.53, 3.37, 4.44], [1.626, 3.828, 3.383], [0.076, 8.244, 4.92], [10.234, 1.101, 1.294], [4.272, 4.444, 9.776], [6.83, 0.464, 6.944]], "N": [[0.914, 0.733, 9.693], [5.74, 10.82, 9.594], [5.552, 8.72, 5.879], [3.124, 0.801, 2.644], [10.402, 5.934, 3.476], [5.42, 7.757, 3.004], [7.872, 9.154, 8.913], [2.957, 9.708, 9.086], [1.218, 10.714, 7.079], [2.565, 7.855, 0.167], [6.181, 8.784, 0.357], [0.651, 5.176, 5.914], [9.218, 9.669, 0.297], [10.491, 3.025, 4.587], [1.715, 2.353, 6.138], [3.607, 5.273, 1.67], [2.362, 6.842, 8.696], [3.146, 9.359, 3.217], [1.996, 2.208, 0.481], [6.547, 10.229, 4.194], [8.864, 0.966, 3.756], [9.514, 10.12, 5.889], [11.036, 8.082, 1.675], [3.762, 6.143, 4.524], [9.186, 9.719, 3.016], [1.416, 10.293, 0.953], [4.935, 2.808, 1.119], [2.114, 6.812, 2.795]], "Si": [[2.908, 5.212, 3.29], [3.695, 7.67, 3.478], [7.18, 10.78, 8.68], [0.45, 7.344, 3.218], [1.066, 3.721, 1.476], [3.366, 8.033, 9.491], [0.804, 0.758, 0.382], [6.275, 7.43, 1.487], [5.528, 10.539, 5.733], [8.009, 6.494, 6.304], [2.611, 0.935, 6.799], [6.693, 2.396, 1.017], [10.303, 0.248, 3.024], [8.753, 0.298, 0.406], [0.992, 8.732, 0.332], [9.325, 8.809, 4.68], [7.912, 3.826, 2.698], [9.195, 4.183, 10.454], [7.823, 6.122, 10.975], [2.892, 5.147, 8.769], [2.859, 10.932, 4.086], [2.986, 10.318, 1.709], [4.705, 4.504, 0.579], [0.577, 7.127, 8.642], [5.749, 5.687, 9.491], [8.923, 2.359, 4.801], [8.625, 6.18, 3.126], [0.128, 4.609, 4.322], [9.393, 9.663, 9.637], [1.862, 2.23, 9.523], [9.878, 3.055, 1.451], [0.226, 5.046, 9.85], [4.413, 3.14, 8.28], [5.85, 10.486, 0.309], [3.658, 1.632, 1.239], [1.693, 3.972, 6.854], [4.011, 11.041, 9.561], [10.829, 6.737, 6.361], [9.366, 8.589, 1.59], [2.336, 6.309, 1.0], [6.383, 8.449, 4.344], [7.644, 10.957, 3.101], [8.546, 0.516, 6.172], [6.803, 8.099, 9.845], [5.707, 7.374, 7.056], [0.288, 10.169, 5.689], [7.863, 2.428, 9.639], [6.862, 4.319, 5.84], [1.285, 10.272, 8.773], [0.999, 2.218, 4.576], [4.645, 5.493, 5.978], [6.609, 2.517, 7.553]]}}, "run_times": ["melt and quenches on learned NEPs in LAMMPS, and an anneal on PET-MAD-S 1.6, 6 runs (100 atoms): 2,226 to 4,268 s each on 4 vCPUs (AMD EPYC, Intel Xeon).", "r²SCAN+rVV10 relaxation in VASP, 6 runs (100 atoms): 383 to 1,386 s each on 16 vCPUs (AMD EPYC, Intel Xeon).", "r²SCAN response to a field in VASP, 3 runs (100 atoms): 1,623 to 2,939 s each on 16 vCPUs (AMD EPYC).", "r²SCAN response to a field in VASP (again, by damped steps, as the Born charges had missed their sum rule) (100 atoms): 4,734 s on 16 vCPUs (AMD EPYC).", "r²SCAN+rVV10 force constants in VASP, 3 runs (100 atoms): 532 to 638 s each on 16 vCPUs (AMD EPYC, Intel Xeon).", "r²SCAN+rVV10 elastic constants in VASP, 6 runs (100 atoms): 589 to 1,029 s each on 16 vCPUs (AMD EPYC, Intel Xeon).", "HSE06 levels in VASP, 4 runs (100 atoms): 75 to 672 s each on 16 vCPUs (AMD EPYC).", "r²SCAN optical spectrum in VASP, 4 runs (100 atoms): 395 to 504 s each on 16 vCPUs (AMD EPYC, Intel Xeon).", "r²SCAN response to a field in VASP, with no result: 55 s on 16 vCPUs (Intel Xeon)."]}